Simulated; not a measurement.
{"material": "amorphous SiO₂/largely crystalline HfO₂ with an oxide layer of Ga, at 3.6×10¹⁴ cations/cm²", "family": "thinner and thicker dipole layers between amorphous silica and largely crystalline hafnia", "design": {"dopant": "Ga", "codopant": null, "share": 50, "cations": 4}, "added_cations_1e14_per_cm2": {"Ga": 3.63}, "method": "Learned potentials made this structure. NEP89 quenched the two films, and PET-MAD relaxed them, and then, with every mass set to 25 u, melted the middle of the stack at 5000 K, held it at 3200 K for 4.5 ps, cooled it to 1400 K in 9 ps and then to 100 K, and relaxed it. r²SCAN at 500 eV (PAW, Γ point, dipole correction) then relaxed it for up to 12 steps, towards 0.12 eV/Å. Atoms tagged 0 stayed where the potentials put them, and those tagged 2 moved as one body. The undoped stacks' and crystalline oxides' values were calculated beforehand in the DFT code, with the same PAW files. A threshold shift is the vacuum step of a blank, which is the same stack with a layer of HfO₂, less this stack's. The blank's layer has as many cations as this one. What HSE06 adds to the blank is taken from a blank with eight. No cell was tested for whether bonds still join the silica to the hafnia.", "check_against_measurements": "At this dose the method failed its check. With La, Al and Y, mean shifts from the blank were 0.165 V off, where predicting no shift gives 0.166, though the three came out in the measured order. From the stack with no layer, which wasn't the check's zero, they were 0.05 V off. The measured values were interpolated or scaled from other doses, and the other elements and quantities are unchecked at this one. No measured shift was compared for Ga.", "limits": "There is no silicon channel, gate metal or fixed charge, and the layer was put at the interface by hand. The potentials have no explicit long-range electrostatics. PET-MAD's energies favour large dipoles more than r²SCAN's do, so it probably exaggerates differences between layers. The slab's free faces can set its gap. The melt's height is fixed by an assumed volume for each oxide, which the added thickness mostly repeats.", "note": "This is one small glass. Its step scatters from glass to glass by 0.6 to 1.2 V, depending on the layer, so only the mean of many is a prediction. A state's shares are as the DFT code divides it among the atoms, and another division would give other shares.", "zero_of_the_shifts": "The blank only adds HfO₂ to HfO₂, which should shift nothing, yet its vacuum step lies 0.21 ± 0.05 V from that of the stack with no layer, for an unknown cause. So the zero of these shifts is unsure by about that much, and those from the blank were mostly more negative than the measured ones.", "threshold_shift_of_all_cells_V": {"mean": 0.1, "standard_error": 0.074, "cells": 126, "mean_from_the_stack_with_no_layer": 0.311}, "r2SCAN": {"vacuum_step_hafnia_less_silica_eV": -1.809, "slab_gap_eV": 4.018, "highest_filled_state_shares": {"O": 0.95, "Si": 0.01, "Hf": 0.03, "Ga": 0.0}, "lowest_empty_state_shares": {"O": 0.39, "Si": 0.0, "Hf": 0.61, "Ga": 0.0}, "threshold_shift_V": -0.07, "largest_force_left_eV_per_angstrom": 0.095, "dopants": {"Ga": {"effective_coordination_number": 4.04, "oxygen_bond_angstrom": 1.87, "share_of_its_oxygens_on_Si": 0.29, "share_of_its_oxygens_on_Hf": 0.71}}, "Si_O_Si_bridges": 42, "oxygens_on_one_Si": 12, "O_O_bonds": 0}, "structure_from_the_learned_potentials": {"cell_angstrom": [10.5, 10.5, 28.0], "elements": "O Si Si O O Si Si O O Si O O O O O O Si Si O O O O O Si O O O O O Si O O Si Si Si O O O O O Si O Si O O Si O Si O O O O O O Si Si Si O Si O Si O O O O O Si Si Si O O O O O Hf O O O O O Hf O Hf O Hf O O O O Hf O O O O O Hf O Hf Hf O Hf O O Hf Hf O O O O Hf O O Hf O O Hf Hf O Hf Hf O Hf Hf O O O Hf O O O O Hf O Hf O O Hf Hf O O O O O O O Ga O Ga O Ga O O Ga O", "tags": "1000100101101101111100110000111110100111001011001001100111001011001001112222122121212212112222211222212112121122122112121111112121122112221111111111111111", "positions_angstrom": [[1.761, 3.808, 10.907], [0.858, 0.258, 6.803], [0.683, 7.931, 6.455], [0.767, 7.976, 8.085], [10.012, 2.519, 12.941], [5.648, 7.048, 6.709], [1.409, 3.101, 6.868], [4.474, 8.306, 11.612], [6.904, 7.275, 5.657], [4.712, 1.558, 10.853], [9.673, 8.473, 12.372], [8.52, 2.298, 8.33], [6.159, 1.584, 10.052], [0.596, 0.216, 12.53], [2.857, 6.079, 8.175], [4.75, 2.543, 12.14], [5.648, 7.979, 10.593], [8.556, 2.037, 12.384], [8.716, 6.054, 12.499], [2.169, 9.007, 10.291], [10.346, 3.455, 6.61], [1.143, 9.414, 5.921], [2.076, 4.984, 13.29], [9.881, 9.942, 11.76], [4.306, 6.373, 6.054], [8.108, 4.556, 7.109], [7.948, 8.412, 7.742], [8.141, 2.042, 5.857], [8.594, 0.397, 12.084], [7.464, 2.524, 9.629], [3.25, 5.736, 16.026], [4.96, 6.841, 9.678], [9.998, 4.679, 17.506], [8.178, 8.204, 6.121], [0.562, 1.469, 13.613], [1.36, 10.481, 8.326], [1.685, 6.778, 5.927], [3.454, 1.854, 9.873], [4.14, 0.17, 11.487], [2.922, 6.106, 10.935], [8.206, 0.493, 6.411], [6.148, 6.028, 7.858], [10.067, 6.944, 12.667], [6.993, 0.261, 7.506], [6.921, 7.482, 11.407], [3.206, 9.314, 11.52], [1.627, 2.932, 8.455], [8.802, 3.104, 6.934], [10.161, 9.629, 10.15], [5.395, 8.51, 7.439], [6.852, 3.969, 9.36], [6.514, 4.93, 11.832], [6.208, 9.253, 9.717], [9.749, 0.4, 6.925], [2.838, 5.842, 6.581], [2.658, 3.228, 9.671], [7.591, 6.004, 11.314], [10.485, 4.662, 15.976], [6.639, 9.308, 8.174], [1.596, 1.596, 6.235], [1.805, 5.236, 11.719], [2.412, 4.269, 6.295], [1.199, 2.714, 16.981], [8.444, 2.647, 10.889], [9.667, 7.594, 5.932], [8.064, 9.692, 5.416], [3.703, 5.857, 9.555], [0.899, 9.18, 9.176], [7.376, 5.182, 8.426], [8.116, 5.954, 9.712], [0.531, 6.232, 11.571], [3.907, 4.255, 9.424], [4.587, 6.473, 20.773], [4.257, 8.222, 22.584], [3.108, 9.973, 22.158], [7.066, 4.723, 22.537], [8.426, 8.384, 18.466], [9.51, 8.226, 22.581], [7.108, 9.976, 20.578], [3.204, 4.784, 18.69], [0.445, 1.223, 21.051], [2.043, 2.04, 13.816], [5.701, 4.722, 21.059], [5.934, 8.227, 18.988], [3.111, 2.972, 22.155], [1.814, 4.728, 22.534], [5.633, 8.261, 14.469], [7.114, 6.467, 20.576], [3.852, 3.055, 16.923], [7.179, 9.975, 18.509], [4.584, 2.973, 20.765], [4.583, 9.976, 20.773], [9.836, 6.476, 20.768], [1.812, 1.223, 22.524], [9.509, 4.728, 22.584], [1.896, 9.835, 18.428], [6.299, 2.781, 16.72], [8.364, 6.473, 22.161], [5.699, 1.225, 21.062], [9.507, 1.219, 22.579], [8.363, 2.974, 22.166], [5.813, 9.906, 17.032], [1.859, 2.977, 20.571], [4.908, 4.685, 16.185], [1.427, 5.644, 15.062], [7.115, 2.974, 20.579], [5.984, 1.274, 18.913], [9.835, 2.977, 20.775], [0.784, 1.111, 18.932], [10.255, 1.385, 16.999], [9.829, 9.973, 20.763], [7.068, 8.223, 22.529], [9.877, 8.01, 17.067], [1.859, 9.97, 20.57], [1.863, 6.472, 20.571], [7.296, 2.829, 18.404], [2.431, 2.888, 18.42], [4.254, 1.228, 22.583], [7.174, 6.607, 18.474], [3.111, 6.472, 22.159], [6.439, 4.707, 18.759], [4.863, 1.3, 16.847], [2.155, 6.429, 18.462], [3.26, 8.14, 18.549], [0.591, 4.805, 18.756], [4.465, 0.907, 14.856], [0.45, 4.727, 21.056], [5.768, 6.762, 16.925], [1.816, 8.225, 22.528], [0.251, 6.919, 14.13], [0.356, 9.844, 17.048], [8.362, 9.972, 22.16], [7.065, 1.227, 22.538], [4.104, 9.426, 14.436], [0.684, 8.147, 18.969], [4.256, 4.719, 22.578], [0.449, 8.227, 21.053], [5.697, 8.224, 21.059], [7.388, 2.53, 13.378], [8.4, 0.931, 17.91], [8.383, 7.815, 15.795], [8.98, 5.958, 17.753], [9.157, 3.293, 17.733], [1.033, 6.882, 16.797], [3.381, 9.092, 16.205], [4.698, 8.342, 17.355], [3.298, 0.884, 18.142], [6.846, 7.116, 15.135], [4.727, 3.746, 14.407], [6.339, 4.029, 13.384], [2.704, 9.196, 13.063], [6.536, 5.311, 14.907], [3.795, 2.318, 13.686], [10.382, 1.117, 15.063]]}, "structure_after_r2SCAN": {"cell_angstrom": [10.5, 10.5, 28.0], "elements": "O Si Si O O Si Si O O Si O O O O O O Si Si O O O O O Si O O O O O Si O O Si Si Si O O O O O Si O Si O O Si O Si O O O O O O Si Si Si O Si O Si O O O O O Si Si Si O O O O O Hf O O O O O Hf O Hf O Hf O O O O Hf O O O O O Hf O Hf Hf O Hf O O Hf Hf O O O O Hf O O Hf O O Hf Hf O Hf Hf O Hf Hf O O O Hf O O O O Hf O Hf O O Hf Hf O O O O O O O Ga O Ga O Ga O O Ga O", "tags": "1000100101101101111100110000111110100111001011001001100111001011001001112222122121212212112222211222212112121122122112121111112121122112221111111111111111", "positions_angstrom": [[1.854, 3.698, 10.886], [0.858, 0.258, 6.803], [0.683, 7.931, 6.455], [0.767, 7.976, 8.085], [10.11, 2.304, 12.837], [5.648, 7.048, 6.709], [1.409, 3.101, 6.868], [4.524, 8.371, 11.683], [6.904, 7.275, 5.657], [4.756, 1.476, 10.706], [9.992, 8.314, 12.48], [8.52, 2.298, 8.33], [6.196, 1.499, 9.924], [0.794, 0.121, 12.134], [2.857, 6.079, 8.175], [4.876, 2.407, 12.022], [5.665, 7.975, 10.615], [8.652, 1.79, 12.305], [8.616, 6.087, 12.64], [2.181, 8.944, 10.23], [10.346, 3.455, 6.61], [1.143, 9.414, 5.921], [2.502, 4.973, 13.1], [10.001, 9.728, 11.706], [4.306, 6.373, 6.054], [8.108, 4.556, 7.109], [7.948, 8.412, 7.742], [8.141, 2.042, 5.857], [8.716, 0.151, 12.058], [7.472, 2.506, 9.6], [3.462, 5.024, 16.036], [4.937, 6.853, 9.724], [10.34, 3.955, 17.111], [8.178, 8.204, 6.121], [0.733, 1.237, 13.354], [1.36, 10.481, 8.326], [1.685, 6.778, 5.927], [3.569, 1.841, 9.677], [4.01, 0.178, 11.386], [2.746, 6.188, 10.791], [8.206, 0.493, 6.411], [6.148, 6.028, 7.858], [10.106, 6.742, 12.825], [6.993, 0.261, 7.506], [6.914, 7.428, 11.424], [3.144, 9.292, 11.479], [1.627, 2.932, 8.455], [8.802, 3.104, 6.934], [10.099, 9.404, 10.1], [5.395, 8.51, 7.439], [6.852, 3.969, 9.36], [6.554, 4.831, 11.832], [6.216, 9.235, 9.726], [9.749, 0.4, 6.925], [2.838, 5.842, 6.581], [2.727, 3.196, 9.609], [7.585, 5.948, 11.34], [10.84, 3.964, 15.583], [6.639, 9.308, 8.174], [1.596, 1.596, 6.235], [1.87, 5.137, 11.645], [2.412, 4.269, 6.295], [1.517, 1.977, 16.588], [8.463, 2.486, 10.854], [9.667, 7.594, 5.932], [8.064, 9.692, 5.416], [3.685, 5.876, 9.535], [0.899, 9.18, 9.176], [7.376, 5.182, 8.426], [8.126, 5.932, 9.74], [0.43, 5.858, 11.744], [3.942, 4.281, 9.446], [4.943, 5.713, 20.335], [4.613, 7.463, 22.146], [3.464, 9.213, 21.72], [7.421, 3.963, 22.099], [8.806, 7.663, 18.043], [9.866, 7.466, 22.143], [7.464, 9.216, 20.14], [3.64, 3.972, 18.411], [0.8, 0.463, 20.613], [2.179, 1.885, 13.582], [6.057, 3.962, 20.621], [6.309, 7.523, 18.576], [3.467, 2.213, 21.717], [2.169, 3.968, 22.096], [5.629, 7.495, 14.233], [7.47, 5.707, 20.138], [4.152, 2.29, 16.616], [7.537, 9.213, 18.069], [4.94, 2.213, 20.327], [4.939, 9.216, 20.335], [10.191, 5.717, 20.33], [2.168, 0.463, 22.086], [9.865, 3.968, 22.146], [2.223, 9.025, 17.936], [6.581, 2.04, 16.341], [8.72, 5.714, 21.723], [6.055, 0.465, 20.624], [9.863, 0.459, 22.141], [8.718, 2.214, 21.728], [6.118, 9.17, 16.606], [2.215, 2.217, 20.133], [5.248, 3.989, 16.15], [1.757, 5.102, 14.899], [7.47, 2.214, 20.142], [6.325, 0.514, 18.488], [10.191, 2.217, 20.338], [1.104, 0.338, 18.5], [10.563, 0.659, 16.636], [10.184, 9.213, 20.325], [7.424, 7.463, 22.092], [10.17, 7.302, 16.505], [2.215, 9.21, 20.132], [2.219, 5.713, 20.133], [7.634, 2.076, 17.97], [2.738, 2.1, 18.05], [4.609, 0.468, 22.145], [7.533, 5.916, 18.012], [3.467, 5.712, 21.721], [6.756, 3.981, 18.23], [5.153, 0.561, 16.555], [2.604, 5.621, 18.053], [3.628, 7.377, 18.198], [0.968, 4.067, 18.325], [4.66, 0.305, 14.516], [0.806, 3.967, 20.618], [5.957, 6.045, 16.65], [2.172, 7.465, 22.09], [0.296, 6.552, 14.297], [0.634, 9.124, 16.566], [8.718, 9.213, 21.722], [7.421, 0.468, 22.1], [4.242, 8.842, 14.149], [1.027, 7.469, 18.557], [4.611, 3.959, 22.14], [0.804, 7.467, 20.615], [6.053, 7.464, 20.621], [7.445, 2.176, 13.264], [8.704, 0.226, 17.488], [8.413, 7.216, 15.537], [9.346, 5.25, 17.307], [9.494, 2.583, 17.347], [1.393, 6.254, 16.508], [3.561, 8.587, 15.989], [4.997, 7.655, 16.972], [3.631, 0.162, 17.874], [7.008, 6.446, 14.726], [4.826, 3.265, 14.323], [6.328, 3.608, 13.171], [2.637, 9.015, 12.997], [6.776, 4.64, 14.759], [3.962, 1.842, 13.561], [10.584, 0.571, 14.682]]}, "run_times": ["melt and quench of 2 cells with the learned potential PET-MAD, 64 runs (154 atoms): 1,950 to 4,652 s each on 4 vCPUs (AMD EPYC, Intel Xeon).", "r²SCAN relaxation, 128 runs (154 atoms): 86 to 663 s each on 16 vCPUs (AMD EPYC, Intel Xeon).", "HSE06 single point, 4 runs (154 atoms): 330 to 685 s each on 16 vCPUs (AMD EPYC, Intel Xeon)."]}